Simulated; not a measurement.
{"formula": "ZrCl4", "space_group": "P2/c", "property": "relaxed structure and ground state", "method": {"name": "PBEsol", "program": "dft", "in_general": "The crystal is relaxed with density functional theory in a plane-wave PAW code, using PBEsol, a GGA functional, with spin. DFT starts from a learned potential's guess (PET-MAD or PET-OMat) where that lies near the starting structure, and from the starting structure too where the guess goes far. A few collinear magnetic orders are tried wherever a moment survives, and the relaxation keeps the starting symmetry unless such an order lowers it. All this is at 0 K, for perfectly ordered crystals, without zero-point energy, spin–orbit coupling, a Hubbard U or long-range dispersion forces.", "caveats": ["A structure of 1931 has it as cubic. This is the accepted monoclinic one, with chains of octahedra."]}, "structure": {"cell": {"a": 6.603, "b": 7.776, "c": 6.211, "beta": 106.73}, "sites": [["Zr", "2e", 0, 0.1567, 0.25], ["Cl", "4g", 0.2152, 0.1016, 0.9879], ["Cl", "4g", 0.2445, 0.3472, 0.4674]], "relaxed_in": "PBEsol", "starting_structure": "a measured one from the Crystallography Open Database", "before_relaxation": {"space_group": "P2/c", "cell": {"a": 6.361, "b": 7.407, "c": 6.256, "beta": 109.3}, "sites": [["Zr", "2e", 0, 0.1641, 0.25], ["Cl", "4g", 0.2263, 0.1076, 0.9978], ["Cl", "4g", 0.2552, 0.3629, 0.4795]]}}, "values": {"volume_Å3_per_atom": 30.54, "density_g_per_cm3": 2.53, "formation_energy_eV_per_atom": -1.871, "band_gap_eV": 3.69, "least_direct_gap_eV": 3.74, "magnetic_order": "none"}, "measured": ["Measured at an unlisted temperature: a = 6.361 Å, b = 7.407 Å, c = 6.256 Å and β = 109.30° (Krebs, Zeitschrift für anorganische und allgemeine Chemie 378, 263, 1970; COD 1537550). The relaxed volume is 9.8% larger. In the measured cell, the relaxed fractional coordinates put every atom within 0.15 Å of its measured place."], "notes_on_the_results": {"notes": ["Relaxed ZrCl₄: space group P2/c, 10 atoms in the primitive cell, 30.54 Å³ per atom, 2.53 g/cm³", "Neighbours: Zr has 6 Cl (2 at 2.32, 2 at 2.49 and 2 at 2.65 Å) [ZrCl₆ octahedron, uneven bonds, angles 80 to 101°]. Cl1 has 2 Zr at 2.49 and 2.65 Å (100° apart). Cl2 has 1 Zr at 2.32 Å. The shortest Zr–Zr distance is 3.95 Å.", "The strongest bonds, judged by their lengths, form chains, and the shortest contact between those is Cl–Cl at 3.91 Å.", "Formation energy: −1.871 eV per atom, from hcp Zr (space group P6_3/mmc) and Cl₂ molecules.", "Magnetism: no moments survive from a start with parallel spins.", "Band gap (PBEsol): 3.69 eV, indirect, from Γ to the zone-boundary point k = (0, 0.5, 0). The least direct gap is 3.74 eV, at a point near k = (0.33, 0, −0.44). Here k is in the reciprocal axes of the conventional cell."]}, "run_times": {"this_calculation": ["PBEsol single point (10 atoms, 36 k-points, spin-polarised): 6 s on 4 vCPUs (AMD EPYC).", "PBEsol relaxation (10 atoms, 36 k-points, 10 steps): 12 s on 4 vCPUs (AMD EPYC).", "PBEsol relaxation (10 atoms, 144 k-points, 2 steps): 9 s on 16 vCPUs (AMD EPYC).", "PBEsol single point with band energies, 3 runs (10 atoms, 36 k-points): from 5 s (bands at 11 k-points) to 20 s (bands at 98 k-points) on 4 vCPUs, summing to 32 s.", "Together these used 5.7 vCPU-minutes."]}}